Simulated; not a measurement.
{"material": "Fm-3m NbN(100) on Fm-3m ThSe(100)", "family": "joints between two conductors", "design": {"substrate": "ThSe", "film": "NbN", "fit": 1}, "method": "One abrupt interface between two stoichiometric slabs in vacuum, at 0 K, with the film strained to the substrate. Indices are on the axes of each space group's standard setting. Each crystal was relaxed beforehand in r²SCAN+rVV10 in VASP. The learned potential PET-MAD ranked its faces and endings, and with D3 chose the arrangement, and but for magnetic metals and some other magnets set the film's thinning and inner displacements and each slab's far face, which DFT holds as they are. r²SCAN+rVV10 in our DFT code (PAW, 480 eV, dipole correction) relaxed up to 6 Å on each side of the interface, and the same atoms of each slab alone, for up to three pairs of endings. The values are those of the pair with the highest work of separation less the cost of its two cuts, which is the potential's less what the bare slabs gain in DFT.", "check_against_measurements": {"summary": "The works were compared with published values for 30 pairs. The 6 pairs of solid elements, whose values rest on estimated surface energies, were 0.27 J/m² off (root mean square), but the 24 of a metal on a carbide, nitride or boride, mostly measured as liquid drops and then raised by 28% (the median by which the solid metals' calculated surface energies exceed their liquids' measured surface tensions), were 1.3 J/m² too high on average, and their differences hardly beat predicting none (1.15 against 1.26 J/m²). The work functions of 41 faces, nearly all of elements, were 0.31 eV off, and 0.11 eV too low on average. Works between other compounds, and the distance, are unchecked. About a fifth of the library was added after this comparison: most of its magnets, ordered alloys and semimetals, every crystal of over 24 atoms, and those with Pr, Nd or a noble gas.", "properties": {"work of separation": {"bar": "missed, with an error in a change of 1.18 J/m², against a bar of 0.45 and 1.44 for predicting no change", "least_change_taken_as_resolved": "1.45 J/m²"}, "contact potential": {"bar": "missed, with an error in a change of 0.41 eV, against a bar of 0.30 and 0.82 for predicting no change", "least_change_taken_as_resolved": "0.45 eV"}}}, "warnings": ["Nothing tests how far the two crystals would react in time, or whether this interface could be grown. Other faces, endings or oxygen contents can give very different values."], "substrate": {"formula": "ThSe", "space_group": "Fm-3m", "lattice_lengths_A": [5.926, 5.926, 5.926], "face": "(100)", "cells_in_the_ending": 1, "outer_planes_before_relaxing": "ThSe, ThSe at 3.0 Å", "on_the_relaxed_bare_face": "each element's outermost atom lies at a depth of 0.0 Å for Se and 0.6 Å for Th", "bare_work_function_eV": 2.7}, "film": {"formula": "NbN", "space_group": "Fm-3m", "lattice_lengths_A": [4.404, 4.404, 4.404], "face": "(100)", "cells_in_the_ending": 1, "outer_planes_before_relaxing": "NbN, NbN at 2.2 Å", "on_the_relaxed_bare_face": "each element's outermost atom lies at a depth of 0.0 Å for N and 0.3 Å for Nb", "note": "The lattice lengths are the unstrained crystal's, and the bare levels the strained film's.", "bare_work_function_eV": 3.23}, "fit": "9 cells of NbN(100) on 5 of ThSe(100), with [01-1] along [01-3], in 87.8 Å² and 148 atoms; the film is strained by +0.3% and +0.3% in the plane and +0.2% along its normal", "values": {"work_of_separation_J_per_m2": 1.4, "shortest_distance_across_A": 2.56, "contact_potential_eV": 0.53}, "standard_errors": {}, "definitions": {"work_of_separation_J_per_m2": "The energy to part the interface into two relaxed slabs, with the film still strained.", "shortest_distance_across_A": "The shortest distance between an atom of the substrate and one of the film.", "contact_potential_eV": "The film's work function less the substrate's, on the bare faces that join."}, "search": ["the learned potential PET-MAD, with D3's dispersion, relaxed 32 placings, and has a work of separation of 1.01 J/m² for this one", "ThSe ends, before relaxing and in one cell of its face, in ThSe, ThSe at 3.0 Å", "NbN ends, before relaxing and in one cell of its face, in NbN, NbN at 2.2 Å"], "other_endings": [], "bonding": "shortest distance across 2.56 Å (N–Th, the film's atom first); contacts within 1.17 times their covalent radii and 0.7 Å of both atoms' shortest: N–Th 4.6 per nm² at 2.56–2.59 Å, Nb–Se 4.6 per nm² at 2.86–2.88 Å, Nb–Th 1.1 per nm² at 3.35 Å", "structure": {"cell_A": [[4.191, 8.381, 0.0], [-8.381, 4.191, 0.0], [0.0, 0.0, 38.4]], "symbols": "Th Se Th Se Th Se Th Se Th Se Th Se Th Se Th Se Th Se Th Se Th Se Th Se Th Se Th Se Th Se Th Se Th Se Th Se Th Se Th Se Nb N Nb N Nb N Nb N Nb N Nb N Nb N Nb N Nb N Nb N Nb N Nb N Nb N Nb N Nb N Nb N Nb N Nb N Nb N Nb N Nb N Nb N Nb N Nb N Nb N Nb N Nb N Nb N Nb N Nb N Nb N Nb N Nb N Nb N Nb N Nb N Nb N Nb N Nb N Nb N Nb N Nb N Nb N Nb N Nb N Nb N Nb N Nb N Nb N Nb N Nb N Nb N Nb N Nb N", "substrate_atoms": 40, "positions_from_the_learned_potential_A": [[-2.08, 6.21, 8.19], [-4.17, 4.12, 7.59], [-4.18, 4.16, 10.68], [-2.08, 6.25, 11.05], [-2.07, 6.27, 13.96], [-4.17, 4.19, 13.86], [-3.97, 3.99, 16.97], [-2.03, 6.25, 16.85], [-2.08, 10.4, 8.19], [-4.17, 8.31, 7.59], [-4.18, 8.35, 10.68], [-2.08, 10.44, 11.05], [-2.09, 10.51, 14.02], [-4.14, 8.37, 13.84], [-4.29, 8.18, 16.95], [-2.14, 10.45, 17.02], [-6.27, 6.21, 8.19], [-4.17, 12.5, 7.59], [-4.18, 12.54, 10.68], [-6.27, 6.25, 11.05], [-6.26, 6.3, 14.01], [-8.35, 4.23, 13.58], [-4.15, 12.43, 16.44], [-6.31, 6.06, 17.0], [2.12, 6.21, 8.19], [0.02, 4.12, 7.59], [0.01, 4.16, 10.68], [2.11, 6.25, 11.05], [2.18, 6.3, 14.03], [0.03, 4.2, 13.88], [0.18, 4.24, 17.01], [2.18, 6.33, 17.04], [-2.08, 2.02, 8.19], [0.02, 8.31, 7.59], [0.01, 8.35, 10.68], [-2.08, 2.06, 11.05], [-2.07, 2.08, 14.04], [0.01, 8.37, 13.87], [-0.05, 8.46, 16.99], [-1.88, 1.94, 17.03], [-3.28, 10.3, 30.54], [-5.38, 9.6, 30.81], [-5.37, 9.61, 28.62], [-3.28, 10.31, 28.43], [-3.28, 10.3, 26.27], [-5.38, 9.6, 26.27], [2.77, 5.61, 24.13], [-3.51, 10.47, 24.09], [-3.25, 10.35, 21.88], [-5.38, 9.7, 21.91], [2.76, 5.59, 19.72], [-3.46, 10.48, 19.76], [-6.08, 4.72, 30.54], [-3.98, 12.4, 30.81], [-3.98, 12.4, 28.62], [-6.07, 4.72, 28.43], [-6.08, 4.71, 26.27], [-3.98, 12.39, 26.27], [-8.12, 4.29, 24.12], [-5.97, 4.92, 24.11], [-6.29, 4.92, 21.92], [-4.13, 12.38, 21.97], [-8.26, 4.21, 19.91], [-6.19, 4.8, 19.76], [-4.68, 7.51, 30.54], [-6.77, 6.81, 30.81], [-6.77, 6.82, 28.62], [-4.67, 7.51, 28.43], [-4.68, 7.51, 26.27], [-6.78, 6.81, 26.27], [-6.95, 6.87, 24.12], [-4.86, 7.67, 23.99], [-4.82, 7.63, 21.67], [-6.89, 7.05, 21.9], [-6.79, 6.89, 19.72], [-4.71, 7.74, 19.42], [-0.49, 8.91, 30.54], [-2.58, 8.21, 30.81], [-2.58, 8.21, 28.62], [-0.48, 8.91, 28.43], [-0.49, 8.9, 26.27], [-2.59, 8.2, 26.27], [-2.75, 8.38, 24.15], [-0.67, 9.07, 23.97], [-0.63, 9.1, 21.68], [-2.7, 8.22, 21.93], [-2.61, 8.45, 19.78], [-0.51, 8.93, 19.45], [-3.28, 3.32, 30.54], [-1.19, 11.0, 30.81], [-1.18, 11.01, 28.62], [-3.28, 3.32, 28.43], [-3.28, 3.32, 26.27], [-1.19, 11.0, 26.27], [-1.4, 11.15, 24.13], [-3.47, 3.44, 23.98], [-3.37, 3.44, 21.7], [-5.45, 2.86, 21.9], [-1.33, 11.01, 19.71], [-3.5, 3.56, 19.44], [-1.89, 6.11, 30.54], [-3.98, 5.41, 30.81], [-3.98, 5.42, 28.62], [-1.88, 6.12, 28.43], [-1.89, 6.11, 26.27], [-3.98, 5.41, 26.27], [-3.9, 5.64, 24.14], [-1.81, 6.41, 24.13], [-2.04, 6.11, 21.94], [-4.16, 5.51, 21.92], [-4.07, 5.67, 19.78], [-1.99, 6.26, 19.8], [2.31, 7.51, 30.54], [0.21, 6.81, 30.81], [0.22, 6.82, 28.62], [2.31, 7.51, 28.43], [2.3, 7.51, 26.27], [0.21, 6.81, 26.27], [0.27, 7.04, 24.13], [2.38, 7.78, 24.11], [2.13, 7.51, 21.92], [-0.01, 7.0, 21.93], [0.2, 6.83, 19.79], [2.22, 7.72, 19.79], [-0.49, 1.92, 30.54], [1.61, 9.6, 30.81], [1.61, 9.61, 28.62], [-0.48, 1.92, 28.43], [-0.49, 1.92, 26.27], [1.61, 9.6, 26.27], [1.39, 9.73, 24.18], [-0.73, 2.12, 24.12], [-0.48, 1.96, 21.92], [1.53, 9.69, 21.92], [-2.7, 1.49, 19.72], [-0.57, 2.06, 19.77], [0.91, 4.72, 30.54], [-1.19, 4.02, 30.81], [-1.18, 4.02, 28.62], [0.91, 4.72, 28.43], [0.91, 4.71, 26.27], [-1.19, 4.01, 26.27], [-1.41, 4.24, 24.14], [0.72, 4.83, 24.0], [0.84, 4.92, 21.71], [-1.2, 4.05, 21.94], [-1.45, 4.14, 19.8], [0.69, 4.74, 19.48]], "relaxed_positions_A": [[-2.08, 6.21, 8.19], [-4.17, 4.12, 7.59], [-4.18, 4.16, 10.68], [-2.08, 6.25, 11.05], [-2.07, 6.27, 13.96], [-4.17, 4.19, 13.76], [-4.04, 4.12, 16.86], [-2.07, 6.29, 16.86], [-2.08, 10.4, 8.19], [-4.17, 8.31, 7.59], [-4.18, 8.35, 10.68], [-2.08, 10.44, 11.05], [-2.09, 10.49, 14.0], [-4.16, 8.36, 13.75], [-4.23, 8.28, 16.84], [-2.13, 10.53, 16.99], [-6.27, 6.21, 8.19], [-4.17, 12.5, 7.59], [-4.18, 12.54, 10.68], [-6.27, 6.25, 11.05], [-6.29, 6.27, 14.0], [-8.38, 4.18, 13.6], [-4.14, 12.57, 16.53], [-6.3, 6.22, 16.99], [2.12, 6.21, 8.19], [0.02, 4.12, 7.59], [0.01, 4.16, 10.68], [2.11, 6.25, 11.05], [2.13, 6.27, 14.0], [0.01, 4.18, 13.75], [0.1, 4.31, 16.84], [2.19, 6.36, 16.97], [-2.08, 2.02, 8.19], [0.02, 8.31, 7.59], [0.01, 8.35, 10.68], [-2.08, 2.06, 11.05], [-2.07, 2.07, 14.0], [0.02, 8.37, 13.76], [-0.07, 8.45, 16.85], [-1.98, 2.04, 16.98], [-3.5, 10.51, 30.48], [-5.59, 9.81, 30.75], [-5.59, 9.82, 28.55], [-3.49, 10.51, 28.37], [-3.5, 10.51, 26.21], [-5.59, 9.81, 26.21], [2.78, 5.53, 24.08], [-3.62, 10.64, 24.07], [-3.35, 10.41, 21.91], [-5.48, 9.77, 21.83], [2.67, 5.6, 19.7], [-3.5, 10.5, 19.75], [-6.29, 4.92, 30.48], [-4.19, 12.6, 30.75], [-4.19, 12.61, 28.55], [-6.28, 4.92, 28.37], [-6.29, 4.92, 26.21], [-4.2, 12.6, 26.21], [-8.61, 4.32, 24.03], [-6.4, 4.75, 24.09], [-6.21, 5.04, 21.95], [-4.08, 12.54, 21.93], [-8.39, 4.25, 19.89], [-6.29, 4.86, 19.77], [-4.89, 7.72, 30.48], [-6.99, 7.02, 30.75], [-6.98, 7.02, 28.55], [-4.89, 7.72, 28.37], [-4.89, 7.71, 26.21], [-6.99, 7.01, 26.21], [-6.82, 6.94, 24.07], [-4.78, 7.76, 23.9], [-4.91, 7.63, 21.65], [-7.08, 7.05, 21.83], [-6.81, 7.0, 19.69], [-4.72, 7.86, 19.33], [-0.7, 9.11, 30.48], [-2.8, 8.41, 30.75], [-2.79, 8.42, 28.55], [-0.7, 9.12, 28.37], [-0.7, 9.11, 26.21], [-2.8, 8.41, 26.21], [-2.73, 8.6, 24.04], [-0.57, 9.03, 23.93], [-0.75, 9.15, 21.67], [-2.83, 8.29, 21.85], [-2.58, 8.48, 19.75], [-0.53, 8.95, 19.35], [-3.5, 3.52, 30.48], [-1.4, 11.21, 30.75], [-1.39, 11.21, 28.55], [-3.49, 3.53, 28.37], [-3.5, 3.52, 26.21], [-1.4, 11.2, 26.21], [-1.46, 11.02, 24.07], [-3.47, 3.51, 24.01], [-3.44, 3.46, 21.67], [-5.54, 2.93, 21.86], [-1.37, 11.04, 19.72], [-3.63, 3.64, 19.35], [-2.1, 6.32, 30.48], [-4.19, 5.62, 30.75], [-4.19, 5.62, 28.55], [-2.09, 6.32, 28.37], [-2.1, 6.32, 26.21], [-4.2, 5.62, 26.21], [-4.37, 5.68, 24.06], [-2.3, 6.42, 24.11], [-2.0, 6.25, 21.97], [-4.09, 5.54, 21.85], [-4.3, 5.79, 19.74], [-2.07, 6.28, 19.79], [2.09, 7.72, 30.48], [-0.0, 7.02, 30.75], [0.0, 7.02, 28.55], [2.1, 7.72, 28.37], [2.09, 7.71, 26.21], [-0.0, 7.01, 26.21], [-0.12, 6.87, 24.05], [1.97, 7.57, 24.04], [2.14, 7.72, 21.86], [0.03, 7.09, 21.84], [0.11, 6.8, 19.74], [2.13, 7.74, 19.69], [-0.7, 2.13, 30.48], [1.4, 9.81, 30.75], [1.4, 9.82, 28.55], [-0.7, 2.13, 28.37], [-0.7, 2.12, 26.21], [1.39, 9.81, 26.21], [1.54, 9.75, 24.08], [-0.62, 2.31, 24.07], [-0.74, 2.05, 21.91], [1.33, 9.74, 21.85], [-2.78, 1.55, 19.7], [-0.63, 2.1, 19.72], [0.7, 4.92, 30.48], [-1.4, 4.22, 30.75], [-1.39, 4.23, 28.55], [0.7, 4.92, 28.37], [0.69, 4.92, 26.21], [-1.4, 4.22, 26.21], [-1.33, 4.42, 24.05], [0.78, 4.84, 23.9], [0.76, 4.95, 21.63], [-1.31, 4.17, 21.85], [-1.56, 4.09, 19.75], [0.58, 4.74, 19.32]], "largest_force_eV_per_A": 0.061}, "run_times": ["structure search with the learned potential PET-MAD and D3 (148 atoms): 163 s on 16 vCPUs (Intel Xeon).", "r²SCAN+rVV10 relaxation of a slab in our DFT code, 4 runs (40 to 148 atoms): 70 to 1,438 s each on 16 vCPUs (Intel Xeon).", "r²SCAN+rVV10 single point of a slab in our DFT code, 3 runs (40 to 148 atoms): 96 to 406 s each on 16 vCPUs (Intel Xeon)."]}